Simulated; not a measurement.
{"formula": "TcBr3Cl", "space_group": "Cc", "property": "magnetic ground state among collinear orders", "method": {"name": "r²SCAN+rVV10", "program": "dft", "known_error": "On insulators without a U in our tests, it told rightly whether a magnet has a net moment or is an antiferromagnet in 124 of 135, missed measured ordered moments by 0.4 μB on average, and gave an order to 9 of 22 that really have none. Its competing phases and elements may have used any of our builds. Put on one zero, their energies agreed within 0.13 meV per atom in nine of ten, but about one magnetic run in fifty ended in another state."}, "notes": ["The moments are spins alone, and a site's is that within a sphere whose radius is about 0.4 of its atom's shortest bond. That holds only a third to three quarters of a 4d or 5d ion's spin.", "A label such as Br2 counts that element's sites, in the structure's order.", "Without a U, the gap in r²SCAN+rVV10 of a compound with moments on an open d shell can be several times too narrow."], "caution": "Some of these results are doubtful; see the notes after them.", "structure": {"cell": {"a": 7.279, "b": 14.551, "c": 6.308, "beta": 123.35}, "sites": [["Tc", "4a", 0, 0.0723, 0], ["Br", "4a", 0.2329, 0.061, 0.4792], ["Br", "4a", 0.2456, 0.1828, 1.0013], ["Br", "4a", 0.2637, 0.4404, 0.0209], ["Cl", "4a", 0.2705, 0.3222, 0.4973]], "relaxed_in": "r²SCAN+rVV10", "starting_structure": "a calculated one from the Alexandria database"}, "values": {"magnetic_order": "antiferromagnetic", "kind_of_order_is_decided_in_this_method": true, "net_moment_μB_per_formula_unit": 0.0, "site_moments_μB": {"Tc": [1.86, -1.86], "Br2": [0.11, -0.11], "Cl": [0.13, -0.13]}, "list_of_orders": [{"order": "the ground state's order (spins opposed in half of the Tc–Tc pairs at 3.79 Å and all at 6.11 Å)", "energy_meV_per_magnetic_atom": -12.6}, {"order": "spins opposed in none of the Tc–Tc pairs at 3.79 Å and half at 6.11 Å", "energy_meV_per_magnetic_atom": -9.5}, {"order": "spins opposed in half of the Tc–Tc pairs at 3.79 Å and half at 6.11 Å", "energy_meV_per_magnetic_atom": -9.0}, {"order": "spins opposed in none of the Tc–Tc pairs at 3.79 Å and all at 6.11 Å", "energy_meV_per_magnetic_atom": -7.4}, {"order": "parallel spins", "energy_meV_per_magnetic_atom": 0}, {"order": "spins opposed in all of the Tc–Tc pairs at 3.79 Å and all at 6.11 Å", "energy_meV_per_magnetic_atom": 0.2}]}, "ground_state": {"method": "r²SCAN+rVV10", "program": "dft", "energy_above_hull_meV_per_atom": 5}, "notes_on_the_results": {"notes": ["By their coarse meshes of k-points, the list's energies can be several meV off.", "Spins are opposed in half of the Tc–Tc pairs at 3.79 Å. The spins form (1 1 −1) layers 1.9 to 3.5 Å apart, two up and two down.", "This is the lowest state found from 15 collinear starts. The list's distances and energies, per Tc, are from rougher runs with fewer k-points, on the structure relaxed from parallel spins. With the two compared states relaxed and with the full k-points, this state lies 13.1 meV per Tc below parallel spins. The list leaves out further states, from −7.0 up."]}}